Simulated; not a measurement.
{"formula": "PbIn2PaCl8", "space_group": "P2/m", "property": "orbital make-up of the electronic states", "method": {"name": "r²SCAN+rVV10, with Löwdin's projections of the states", "program": "our DFT code", "known_error": "In our tests on 61 crystals, our DFT code and VASP agreed within 0.05 eV on a centre and 1 point on a share nine times in ten, but another choice of orbitals often changes a share by 10 to 60% of itself, and typically moves a centre by 0.1 eV, or by 0.3 for an early metal's d and 0.7 for a metal's p."}, "notes": ["Our DFT code projects the states on free atoms' orbitals, made orthogonal by Löwdin's method, and our own script averages over energy, so counts and shares are approximate.", "A shell's centre is the mean energy of the middle 80% of its filled states, over all its element's atoms, and its marks are the means around their 10% and 90% points. Its count includes its share of the bonds, so a formally empty shell has one too.", "Energies are from the valence-band top, and states are counted down to −12 eV, or −17 for Pb 6s, Pb 6p, In 5s, In 5p, Pa 6d and Cl 3p. A shell may have gaps between its marks, so its centre is a mean and needn't be a level. Weight in a distant band can pull a mark far out, and the centre too.", "In reality the 5f states of Pa are much changed by spin–orbit coupling and by correlation, which are left out, so their figures are only a rough guide.", "The shares of the highest filled and the lowest empty state are means over any states that are degenerate with them. Those within 0.3 eV can differ, since a flatter band nearby can outweigh that state.", "The rest of the states lies in shells that aren't named, such as most elements' outer s, or in no orbital, as between the atoms. Most metals' empty p shells aren't projected on, so their neighbours' counts and shares take in part of that weight.", "The d shell of Pa is wide enough to take in part of the neighbours' states, so its weight in the filled states can be too high.", "These states are calculated without spin–orbit coupling, which would split In 5p and Pb 6p.", "The remaining notes are on the crystal's structure and ground state.", "Few compounds of Pa have been made, so a missing competing phase is likelier than usual.", "A partly filled 5f shell has several states in r²SCAN, and a calculation can end in one that is up to 0.1 eV per atom above the lowest, with another gap and another ranking of the magnetic orders.", "r²SCAN puts the filled 5f levels of protactinium too high and the empty ones too low, so the real gap may be much wider than r²SCAN's, as it was by 1.5 to 2 eV in our tests of three dioxides.", "The ground state's two gaps alone don't show whether spin–orbit coupling has inverted the bands.", "With spin–orbit coupling a gap in r²SCAN+rVV10 is usually too narrow, unless the bands are inverted, so it needn't be nearer the real one than the gap without.", "r²SCAN+rVV10 can choose the wrong magnetic order, or give one to a crystal that really has none."], "caution": "The crystal's structure or ground state is in some doubt; see the notes after the results.", "values": {"filled_shells": {"Pb 6s": {"electrons_per_atom": 2.0, "centre_eV": -8.15, "lower_mark_eV": -9.2, "upper_mark_eV": -2.8}, "Pb 6p": {"electrons_per_atom": 1.1, "centre_eV": null, "lower_mark_eV": null, "upper_mark_eV": -3.8}, "In 5s": {"electrons_per_atom": 1.9, "centre_eV": -2.94, "lower_mark_eV": -5.6, "upper_mark_eV": -1.2}, "In 5p": {"electrons_per_atom": 0.7, "centre_eV": null, "lower_mark_eV": null, "upper_mark_eV": -2.9}, "Pa 6d": {"electrons_per_atom": 2.1, "centre_eV": null, "lower_mark_eV": null, "upper_mark_eV": -3.6}, "Pa 5f": {"electrons_per_atom": 1.8, "centre_eV": -1.51, "lower_mark_eV": -4.3, "upper_mark_eV": 0.0}, "Cl 3p": {"electrons_per_atom": 5.4, "centre_eV": -4.01, "lower_mark_eV": -5.3, "upper_mark_eV": -2.8}}, "shares_within_0.3_eV_of_the_valence_band_top_percent": {"Pa 5f": 99, "Cl 3p": 1}, "shares_within_0.3_eV_of_the_conduction_band_bottom_percent": {"Pa 5f": 86, "Cl 3p": 9, "In 5p": 1, "the rest": 3}, "shares_of_the_highest_filled_state_percent": {"Pa 5f": 99, "Cl 3p": 1}, "shares_of_the_lowest_empty_state_percent": {"Pa 5f": 88, "Cl 3p": 8, "the rest": 3}, "other_spins_edge_below_the_valence_band_top_eV": 1.07, "other_spins_edge_above_the_conduction_band_bottom_eV": 0.31, "top_and_bottom_have_opposite_spins": false}, "structure": {"cell": {"a": 7.555, "b": 8.832, "c": 5.81, "beta": 102.01}, "sites": [["Pb", "1a", 0, 0, 0], ["In", "2l", 0.5, 0.2411, 0.5], ["Pa", "1b", 0, 0.5, 0], ["Cl", "2m", 0.2292, 0, 0.4547], ["Cl", "2n", 0.199, 0.5, 0.4239], ["Cl", "4o", 0.2195, 0.2711, 0.9301]], "relaxed_in": "r²SCAN+rVV10", "starting_structure": "a calculated one from the Alexandria database"}, "ground_state": {"method": "r²SCAN+rVV10", "program": "our DFT code", "energy_above_hull_meV_per_atom": 68, "magnetic_order": "ferromagnetic", "kind_of_order_is_decided_in_this_method": false}, "notes_on_the_results": {"notes": ["Part of Pb 6p lies far down, among the s bands, which pull its lower mark down to −15.9 eV, and can pull its centre too, which comes out at −6.06 eV, so neither is given as a value.", "Part of In 5p lies far down, among the s bands, which pull its lower mark down to −15.9 eV, and can pull its centre too, which comes out at −6.29 eV, so neither is given as a value.", "Part of Pa 6d lies far down, among the s bands, which pull its lower mark down to −16.4 eV, and can pull its centre too, which comes out at −7.04 eV, so neither is given as a value.", "The remaining notes are on the crystal's structure and ground state.", "The crystal's relaxation moved far from the starting structure.", "The ground state's moments on protactinium are the spins alone, without the orbital moments that spin–orbit coupling brings. The real moments on protactinium, and their order, may be quite different, or they may vanish.", "The magnetic order is undecided, since the lowest states are too close to rank with confidence."]}, "run_times": {"this_property": ["Our DFT code, r²SCAN+rVV10 single point with density of states (12 atoms, 60 k-points, 560-point k-mesh for the density of states, spin-polarised): 2.4 min on 16 vCPUs (Intel Xeon)."]}}